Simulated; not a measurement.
{"formula": "La4Al2O9", "space_group": "P2_1/c", "property": "point defect", "of": {"defect": "Co on Al's site", "site": ["Al", "4e", 0.1503, 0.1937, 0.6229]}, "method": {"name": "r²SCAN supercell at one k-point, searched from several starting structures in PBEsol, relaxed in VASP, given its energies by single points in our DFT code, corrected for its size, and set against HSE06's band edges", "program": "VASP 6.6.1 for the supercells' structures, with our DFT code for their energies, our DFT code for the band edges and the permittivity, and pydefect 0.10.1 for the correction", "known_error": "Twenty-nine levels of Ti to Cu, nearly all in tetrahedral semiconductors, were 0.2 eV from measured ones on average, but both in gaps of over 3.5 eV were 0.8 too high; formation energies were 0.5 eV off for Schottky and Frenkel pairs, nearly all in halides, and a like calculation of neutral oxygen vacancies was 0.8 eV off. All those tests but the oxygen vacancies' had VASP's energies for the supercells, and not our DFT code's. The cells weren't relaxed again in our DFT code, which would usually change the energies only slightly. A capture's relaxation and emission peak are more sensitive to that."}, "notes": ["The remaining notes are on the crystal's structure and ground state.", "The gap in r²SCAN is typically 20 to 30% too narrow, by our tests."], "structure": {"cell": {"a": 7.946, "b": 11.087, "c": 11.449, "beta": 109.82}, "sites": [["La", "4e", 0.0246, 0.0943, 0.2922], ["La", "4e", 0.1667, 0.6256, 0.5737], ["La", "4e", 0.3369, 0.1262, 0.9173], ["La", "4e", 0.4721, 0.5811, 0.188], ["Al", "4e", 0.1503, 0.1937, 0.6229], ["Al", "4e", 0.2721, 0.6957, 0.8689], ["O", "4e", 0.0633, 0.7392, 0.8778], ["O", "4e", 0.0703, 0.0079, 0.8981], ["O", "4e", 0.1374, 0.2284, 0.4708], ["O", "4e", 0.2029, 0.0445, 0.6748], ["O", "4e", 0.2694, 0.7172, 0.2388], ["O", "4e", 0.281, 0.2156, 0.2471], ["O", "4e", 0.279, 0.5443, 0.8268], ["O", "4e", 0.4146, 0.7336, 0.0172], ["O", "4e", 0.4252, 0, 0.1064]], "relaxed_in": "r²SCAN", "starting_structure": "a calculated one from the Materials Project"}, "values": {"host_band_gap_eV": 5.71, "stable_charges": [2, 1, 0, -1, -2, -3], "transition_levels": [{"charges": "+2/+1", "above_valence_band_eV": 0.6, "below_conduction_band_eV": 5.12}, {"charges": "+1/0", "above_valence_band_eV": 1.92, "below_conduction_band_eV": 3.8}, {"charges": "0/-1", "above_valence_band_eV": 3.21, "below_conduction_band_eV": 2.5}, {"charges": "-1/-2", "above_valence_band_eV": 4.84, "below_conduction_band_eV": 0.88}, {"charges": "-2/-3", "above_valence_band_eV": 5.56, "below_conduction_band_eV": 0.16}], "formation_energy_with_fermi_level_at_valence_band_top_eV": {"+2": -2.28, "+1": -1.69, "0": 0.23, "-1": 3.44, "-2": 8.28, "-3": 13.84, "-4": 19.91}, "formation_energy_with_fermi_level_in_mid_gap_eV": 0.23, "growth_for_these_energies": {"favours_the_defect": "most", "chemical_potentials_from_elements_at_0_K_eV": {"Co": 0.0, "Al": -5.29}, "in_equilibrium_with": ["the phases into which the crystal would decompose, in its place", "solid LaAlO₃ from the Materials Project", "solid La₂CoAlO₆ from Alexandria"]}, "unpaired_electrons": {"+2": null, "+1": 5, "0": 4, "-1": 3, "-2": 2, "-3": 1}, "capture_of_a_carrier": {"charge_before": -1, "captures": "hole", "zero_phonon_line_eV": 3.21, "relaxation_energy_eV": null, "mean_phonon_energy_meV": null, "huang_rhys_factor": null, "classical_barrier_to_nonradiative_capture_eV": null, "emission_peak_if_radiative_eV": null, "emission_width_at_300_K_eV": null}}, "ground_state": {"method": "r²SCAN", "program": "our DFT code", "energy_above_hull_meV_per_atom": 12, "magnetic_order": "none"}, "notes_on_the_results": {"notes": ["Charges from +4 to −4 were calculated, in a supercell of 120 atoms whose images lie 11.5 Å apart. There, at one mean-value k-point, away from Γ, VASP relaxed 50 defect structures with PBEsol, and then, with r²SCAN, the best at each charge that the defect held. A relaxation stops, often at its first step in the second functional, once it is predicted to gain under 4 meV more in the first or 8 meV in the second, and that gain is counted. One that runs out of steps may have up to 50 meV left. The size correction (after Kumagai and Oba) uses a static permittivity of 13.2 to 17.8 by axis. Of two sites it is on the one that is lowest at a charge of 0, by 0.05 eV in PBEsol. Its other charges were started only there, and on another site its levels may differ.", "Aligned by the mean electrostatic potential, HSE06's valence-band top lies 0.71 eV below r²SCAN's, and its conduction-band bottom 0.25 eV above r²SCAN's, whose gap is 4.76 eV with the supercell's settings. Unless it is said below, a deep level stays put while those edges move, so its depth changes by that edge's shift.", "The formation energies and levels are from single points in our DFT code with r²SCAN, at the same k-point, on the structures that VASP relaxed: the perfect cell's and the defect's at charges of +2, +1, 0, −1, −2, −3 and −4. The elements' energies are our DFT code's too, as the chemical potentials are. The structures, the spins, the orbitals that decide which states count and the relaxation that follows a capture are VASP's. So are r²SCAN's own gap and band edges above, and the energy by which the perfect crystal traps a carrier, which therefore compares only roughly with the energies here. Any other structure's energy is VASP's, plus the two codes' difference at the nearest of those charges.", "At a charge of 0, with four unpaired electrons and 77% of the atoms' spin on one Co, it has 4 O at 1.80 to 1.90 Å, where Al had 4 O at 1.76 Å. At a charge of −1, with three unpaired electrons and 89% of the atoms' spin on one Co, it has 4 O at 1.93 to 1.98 Å, where Al had 4 O at 1.76 Å. At a charge of +1, with five unpaired electrons and 66% of the atoms' spin on one Co, it has 4 O at 1.77 to 1.81 Å, where Al had 4 O at 1.76 Å. At a charge of +2, with four unpaired electrons and 64% of the atoms' spin on one Co, it has 4 O at 1.71 to 1.77 Å, where Al had 4 O at 1.76 Å. At a charge of −2, with two unpaired electrons and 94% of the atoms' spin on one Co, it has 3 O at 1.84 to 2.14 Å, where Al had 4 O at 1.76 Å (of which 1 O is now 2.45 Å away), and lies 0.5 Å off the site.", "At a charge of −4 it or the atoms near it can rearrange, but the best such structure that was found misses being stable by 0.36 eV where it comes nearest: it has 2 O at 1.87 Å, where Al had 4 O at 1.76 Å (of which 2 O are now 2.73 to 3.11 Å away), and lies 1.1 Å off the site.", "These energies put the crystal 12 meV per atom above its competing phases of other formulas, which is within the functional's error, so it is taken as level with them, which narrows the chemical potentials' range or fixes them.", "At a charge of −1 the defect can capture a hole from the valence-band top, which frees 3.21 eV. The energy that the atoms then give to phonons is too sensitive to the small forces that were left on the initial structure, so it isn't given, and nor is what follows from it. Any error in HSE06's gap passes into these energies. Transitions within Co's own d or f shells weren't calculated. The hole is taken from its band's edge, though by this method it first traps itself in this crystal, by 0.65 eV, which would lower the zero-phonon line by as much.", "Where Co has a partly filled d or f shell, its levels are less sure, since r²SCAN misplaces such a shell. The spin isn't settled, since with no unpaired electrons the charge of +2 lies only about 0.06 eV higher than with four. Much of the conduction-band bottom lies on La, whose 4f levels r²SCAN misplaces, so the defect's levels are less sure than usual. That near the conduction-band bottom, and at so high a charge, (−2/−3) may not lie in the gap at all, given the error of the correction for the cell's size.", "O₂ is taken as no richer than at 1000 K and 1 bar, and all else is at 0 K. With the Fermi level less than 1.69 eV above the valence-band top, or less than 2.27 eV below the conduction-band bottom, its energy is below zero, so it would form until it had pushed the Fermi level back.", "The size correction reaches 1.6 eV, so the energy at a charge of −4 is less sure. The level (+2/+1) lies inside r²SCAN's own valence band, and would leave the gap if it moved with that edge to HSE06's. The level (−2/−3) lies inside r²SCAN's own conduction band, and would leave the gap if it moved with that edge to HSE06's. By this method, the last hole at a charge of +2 is bound hardly more deeply, if at all, than one that traps itself in the perfect crystal, which gains 0.65 eV with its self-interaction avoided. So it may belong or pass to the host, and that charge may not be stable. Its structure at a charge of −3 isn't described here, and may differ by bonds that are broken or made. An electron that might trap itself beside it wasn't sought. Only the nearest neighbours are listed, so longer bonds may be left out. HSE06 often makes so wide a gap too narrow, by a few tenths of an eV or, in the widest, by over 2 eV, so levels may lie further from one edge or both than is given, and one just inside the true gap may be missed. The edges' error also passes into the formation energies of charged states, and of those with a shallow or localised carrier."]}, "run_times": {"this_property": ["Our DFT code, r²SCAN single point (60 atoms, 12 k-points): 15 s on 16 vCPUs (AMD EPYC).", "Our DFT code, HSE06 single point with band energies (60 atoms, 6 k-points, bands at 1 k-point): 7.9 min on 32 vCPUs (AMD EPYC).", "Our DFT code, r²SCAN single point with band energies (60 atoms, 24 k-points, bands at 4 k-points): 22 s on 16 vCPUs (AMD EPYC).", "Our DFT code, r²SCAN DFPT Γ-point phonons, permittivity and Born charges with their ground state (60 atoms, 12 k-points, further k-points of its own for the field's response): 6.8 min on 16 vCPUs (AMD EPYC).", "pydefect, finite-size charge corrections, 57 runs: 2 to 4 s each on 4 vCPUs, summing to 2.5 min.", "Our DFT code, r²SCAN single point, 8 runs (120 atoms, 1 k-point): from 98 s to 7.1 min (spin-polarised, charged cell) on 4 vCPUs (Intel Xeon), summing to 31 min.", "Its runs, timed or not, include those on the perfect crystal, and any on an element, but not those behind its hull of competing phases."]}}